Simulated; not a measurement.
{"formula": "HfSnS3", "space_group": "Pnma", "property": "point defect", "of": {"defect": "Sb on Sn's site"}, "method": {"name": "HSE06 supercell at one k-point, with the atoms held where r²SCAN+rVV10 left them after a search in PBEsol, and corrected for its size", "program": "VASP 6.6.1, with our DFT code for the band gap and the permittivities, and pydefect 0.10.1 for the correction"}, "notes": ["Charges from +1 to −1 were calculated, in a supercell of 60 atoms whose images lie 9.9 Å apart. There, at one mean-value k-point, away from Γ, VASP relaxed eleven defect structures with PBEsol, and then, with r²SCAN+rVV10, the best at each charge that the defect held. A relaxation stops, often at its first step in the second functional, once it is predicted to gain under 4 meV more in the first or 8 meV in the second, and that gain is counted. One that runs out of steps may have up to 50 meV left. The size correction (after Kumagai and Oba) uses a static permittivity of 15 to 28 by axis.", "VASP then ran HSE06 on three of the defect's structures and on the perfect cell, with the atoms held. Those are the states that were stable in r²SCAN or might become so, and the hybrid hasn't tested any other charge. The valence-band top is the perfect cell's highest level, moved by r²SCAN's step from its k-point to the true top, and the gap of 1.7 eV is HSE06's by our DFT code. These values leave out spin–orbit coupling, which hardly changes the ground state's gap.", "Only the nearest neighbours are listed, so longer bonds may be left out.", "The remaining notes are on the crystal's structure and ground state.", "The gap in r²SCAN+rVV10 is typically 20 to 30% too narrow, by our tests."], "caution": "Some of these results are doubtful; see the notes after them.", "structure": {"cell": {"a": 9.232, "b": 3.694, "c": 13.888}, "sites": [["Hf", "4c", 0.1604, 0.25, 0.0498], ["Sn", "4c", 0.0439, 0.25, 0.6712], ["S", "4c", 0.0142, 0.25, 0.8933], ["S", "4c", 0.1723, 0.25, 0.4942], ["S", "4c", 0.2691, 0.25, 0.2158]], "relaxed_in": "r²SCAN+rVV10", "starting_structure": "a measured one from the Crystallography Open Database"}, "values": {"host_band_gap_eV": 1.67, "stable_charges": [1, -1], "further_charges_may_be_stable": true, "transition_levels": [{"charges": "+1/-1", "above_valence_band_eV": 1.64, "below_conduction_band_eV": 0.03}]}, "ground_state": {"method": "r²SCAN+rVV10", "program": "our DFT code", "energy_above_hull_meV_per_atom": 0, "magnetic_order": "none"}, "notes_on_the_results": {"notes": ["As the Fermi level rises through the gap, the defect's charge goes from +1 to −1. (+1/−1) lies 1.64 eV above the valence-band top and 0.03 eV below the conduction-band bottom. It takes more than one electron at once, but there the charge 0 lies 0.01 eV higher by a hydrogen-like estimate, so near that a negative U isn't shown.", "Counting from the valence-band top, the study from r²SCAN+rVV10's energies, in the same gap, has (+1/−1) at 1.56 eV.", "At a charge of +1, it has 4 S at 2.46 to 3.02 Å, where Sn had 4 S at 2.60 to 3.10 Å. At a charge of −1, it has 3 S at 2.55 to 3.12 Å, where Sn had 4 S at 2.60 to 3.10 Å (of which 1 S is now 3.38 Å away), and one S atom has moved 0.8 Å away from the defect's site.", "The level (+1/−1) lies so near the conduction-band bottom that the charge −1 may not be stable."], "on_the_method": {"known_error": "Twenty donors' levels were 0.13 eV from measured ones on average, but the eight deeper than 0.1 eV were 0.3 off and the worst 1.2."}}, "run_times": {"this_property": ["Our DFT code, r²SCAN single point, 2 runs (20 atoms): 7 s (20 k-points) and 30 s (84 k-points) on 4 vCPUs (AMD EPYC).", "Our DFT code, r²SCAN single point with band energies, 2 runs (20 atoms, 20 k-points): 11 s (bands at 20 k-points) and 14 s (bands at 92 k-points) on 16 vCPUs (AMD EPYC).", "Our DFT code, HSE06 single point with band energies (20 atoms, 32 k-points, bands at 4 k-points): 3.8 min on 32 vCPUs (AMD EPYC).", "Our DFT code, r²SCAN single point with band energies (20 atoms, 48 k-points, bands at 4 k-points): 32 s on 4 vCPUs (AMD EPYC).", "Our DFT code, r²SCAN DFPT Γ-point phonons, permittivity and Born charges with their ground state (20 atoms, 60 k-points, further k-points of its own for the field's response): 3.5 min on 16 vCPUs (AMD EPYC).", "pydefect, finite-size charge corrections, 20 runs: 2 to 3 s each on 4 vCPUs, summing to 48 s.", "Its runs, timed or not, include those on the perfect crystal, and the semilocal search for the defect's structures."]}}